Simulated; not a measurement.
{"formula": "C8H16N2O4", "space_group": "P2_1", "property": "band gap", "method": {"name": "HSE06, without phonons or spin–orbit coupling, but for the values that name the coupling", "program": "dft", "known_error": "In our tests on crystals of molecules or rare-gas atoms, HSE06's gap was 2 to 4.6 eV narrower than our G₀W₀'s and 3.8 narrower than one measured band gap, though 0.3 above one edge of absorption."}, "notes": ["Coordinates of k are in the reciprocal axes of the conventional cell."], "structure": {"cell": {"a": 5.389, "b": 6.179, "c": 15.234, "beta": 99.01}, "sites": [["C", "2a", 0.0348, 0, 0.2056], ["C", "2a", 0.0672, 0.6343, 0.4327], ["C", "2a", 0.171, 0.5282, 0.3556], ["C", "2a", 0.2093, 0.5593, 0.8538], ["C", "2a", 0.222, 0.4274, 0.9398], ["C", "2a", 0.2426, 0.7056, 0.2928], ["C", "2a", 0.3591, 0.6108, 0.2152], ["C", "2a", 0.3908, 0.3806, 0.3908], ["H", "2a", 0.022, 0.4299, 0.3174], ["H", "2a", 0.0133, 0.5117, 0.4776], ["H", "2a", 0.0433, 0.446, 0.9651], ["H", "2a", 0.0244, 0.8466, 0.8751], ["H", "2a", 0.0968, 0.2347, 0.59], ["H", "2a", 0.148, 0.25, 0.7466], ["H", "2a", 0.2116, 0.7362, 0.4707], ["H", "2a", 0.2448, 0.2567, 0.9242], ["H", "2a", 0.2876, 0.8905, 0.8316], ["H", "2a", 0.3151, 0.8195, 0.9374], ["H", "2a", 0.3312, 0.2646, 0.4375], ["H", "2a", 0.3838, 0.812, 0.3302], ["H", "2a", 0.3762, 0.528, 0.8234], ["H", "2a", 0.3553, 0.5341, 0.0587], ["H", "2a", 0.4593, 0.2905, 0.338], ["H", "2a", 0.4533, 0.975, 0.5737], ["O", "2a", 0.2182, 0.5807, 0.1423], ["O", "2a", 0.2306, 0.0965, 0.1983], ["O", "2a", 0.4239, 0.502, 0.0026], ["O", "2a", 0.4093, 0.0683, 0.7693], ["N", "2a", 0.0199, 0.8301, 0.259], ["N", "2a", 0.2061, 0.7919, 0.8762]], "relaxed_in": "r²SCAN+rVV10", "starting_structure": "a measured one from the Crystallography Open Database"}, "values": {"band_gap_eV": 6.2, "gap_type": "indirect", "valence_top_at": "zone-boundary point k = (0, 0.5, 0.5)", "conduction_bottom_at": "zone-boundary point k = (0.5, 0, 0)", "least_direct_gap_eV": 6.35, "least_direct_gap_at": "zone-boundary point k = (0.5, 0, 0)", "band_gap_with_spin_orbit_eV": 6.2}, "ground_state": {"method": "r²SCAN+rVV10", "program": "dft", "energy_above_hull_meV_per_atom": 114, "band_gap_eV": 5.02, "magnetic_order": "none"}, "notes_on_the_results": {"notes": ["Spin–orbit coupling doesn't change the gap in r²SCAN on this structure, and so is taken not to change HSE06's."]}, "run_times": {"this_property": ["HSE06 single point with band energies (60 atoms, 18 k-points, bands at 6 k-points): 39 s on 16 vCPUs (AMD EPYC).", "r²SCAN single point, 2 runs (60 atoms): 10 s (24 k-points) and 22 s (80 k-points) on 16 vCPUs (AMD EPYC).", "r²SCAN single point with band energies, 2 runs (60 atoms, 24 k-points): 22 s (bands at 25 k-points) and 31 s (bands at 61 k-points) on 16 vCPUs (AMD EPYC).", "r²SCAN+SOC single point with band energies (60 atoms, 24 k-points, with a search for the band edges over many further k-points): 1.9 min on 16 vCPUs (AMD EPYC).", "Together these used 64 vCPU-minutes.", "Of these, the runs added for a study of the band edges with spin–orbit coupling (methods run: r²SCAN, r²SCAN+SOC) used 54 vCPU-minutes.", "A calculation may also rest on runs that weren't added for it."]}}